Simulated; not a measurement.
{"title": "C in place of N, by its depth in AlN(10-10)", "sort": "surface segregation", "process": "epitaxy on AlN from the vapour, or its doping, pretreatment or contamination", "equation": "C (deep) + N (shallow) → C (shallow) + N (deep)", "surface": "AlN(10-10): the unreconstructed m-plane. It is clean.", "series": [{"series": "surface segregation, as the crystal changes (dopant: C; its sublattice: anion sites; face: (10-10); cover: none)", "what_changes": "the crystal", "here": "AlN"}, {"series": "surface segregation, as the dopant changes (its sublattice: anion sites; crystal: AlN; face: (10-10); cover: none)", "what_changes": "the dopant", "here": "C"}, {"series": "surface segregation, as the face changes (dopant: C; its sublattice: anion sites; crystal: AlN; cover: none)", "what_changes": "the face", "here": "(10-10)"}], "method": {"slab": "The slab has 10 atomic layers, and was built at the bulk's r²SCAN+rVV10 lattice constants. Its lowest two layers are held, as is the underside's ending of H. The top's reconstruction and cover were chosen, and weren't tested against others. The dopant was relaxed from the lattice's sites. No other form, such as an interstitial, was searched for. For this record DFT relaxed all but the 48 held atoms of the slab's 176 (Al₈₀CH₁₆N₇₉), in a periodic cell of 12.42 by 9.95 Å at 90° (1.23 nm²) that is 25 Å high.", "dft": "Plane-wave PAW DFT in our DFT code, with a cutoff of 510 eV (around which the plane waves fade out), a 2×2 mesh of k-points shifted from Γ by 0.5 and 0.5 of a step, Gaussian smearing of 0.02 eV and a dipole correction. Structures were converged on r²SCAN+rVV10's own forces, to 0.03 eV/Å unless a doubt says otherwise, by our optimiser, in which a learned potential only chooses the next point. Each energy is then a single point with a search for lower electronic states, magnetic ones included. The values in HSE06-D3(BJ), rev-vdW-DF2, RPBE and ωB97M-V are such single points on r²SCAN+rVV10's structures, and not those methods' own minima or saddles. RPBE has no dispersion term, so can put a state that dispersion binds, as it does a large adsorbed molecule, far too high.", "search": "Each slab was relaxed by DFT from the built lattice, with no search for rebuilt forms, so a lower form may exist."}, "known_errors": ["This sort of step missed our check against measurements. Against 6 measured segregation enthalpies on Si(001) and Ge(001), r²SCAN+rVV10 was off by 0.29 eV on average (53% of their mean size), and too low in 4. On the same structures the error was 0.30 eV (53%) in HSE06-D3(BJ), 0.26 eV (47%) in rev-vdW-DF2, 0.28 eV (51%) in RPBE. Of 9 differences over 0.3 eV between those cases, r²SCAN+rVV10 had the right sign in 8, and was off by 0.39 eV (72%) on average. The references are all one laboratory's, from growth that may not have reached equilibrium, and no compound was checked.", "On our structures, mostly of non-metals, VASP's single points repeated 133 of r²SCAN+rVV10's barriers to 0.008 eV on average (1% of their mean size), and 159 reaction energies to 0.012 eV (1%). A finer k-mesh moved such values by under 0.01 eV on average (under 1%), and by 0.17 eV at most.", "Segregation energies can depend more on the k-mesh than that average, where the dopant gives a carrier. A dopant can also give its carrier to the surface's own states, and its energy then needn't have levelled off by the deep reference's layer.", "Energies are electronic ones, extrapolated to no smearing, with no zero-point, thermal or entropy terms and no spin–orbit coupling. They hold for this slab and coverage, and the slab's size wasn't varied for this case."], "values": [{"quantity": "segregation energy to the top atomic layer", "definition": "The neutral slab's energy with the C atom there, less that with it in the sixth atomic layer, so it's negative where the shallower site is favoured. There is one C atom to 123 Å² of the face, so neither state is the dilute bulk's.", "eV": {"r²SCAN+rVV10": -0.85, "HSE06-D3(BJ)": -0.99, "rev-vdW-DF2": -0.68, "RPBE": -0.65}, "agreement": "The slab's 3 methods with dispersion agree on the sign, and span 0.31 eV, or 36% of r²SCAN+rVV10's value. RPBE, without dispersion, has the same sign as r²SCAN+rVV10."}, {"quantity": "segregation energy to the second atomic layer", "definition": "As for the value before, at this site.", "eV": {"r²SCAN+rVV10": -0.49, "HSE06-D3(BJ)": -0.44, "rev-vdW-DF2": -0.52, "RPBE": -0.49}, "agreement": "The slab's 3 methods with dispersion agree on the sign, and span 0.08 eV, or 16% of r²SCAN+rVV10's value. RPBE, without dispersion, has the same sign as r²SCAN+rVV10."}, {"quantity": "segregation energy to the third atomic layer", "definition": "As for the value before, at this site.", "eV": {"r²SCAN+rVV10": -0.23, "HSE06-D3(BJ)": -0.3, "rev-vdW-DF2": -0.2, "RPBE": -0.15}, "agreement": "The slab's 3 methods with dispersion agree on the sign, and span 0.10 eV, or 43% of r²SCAN+rVV10's value. RPBE, without dispersion, has the same sign as r²SCAN+rVV10."}, {"quantity": "segregation energy to the fourth atomic layer", "definition": "As for the value before, at this site.", "eV": {"r²SCAN+rVV10": -0.09, "HSE06-D3(BJ)": -0.09, "rev-vdW-DF2": -0.1, "RPBE": -0.1}, "agreement": "The slab's 3 methods with dispersion agree on the sign, and span 0.01 eV. RPBE, without dispersion, has the same sign as r²SCAN+rVV10."}], "states": {"about": "All of these are r²SCAN+rVV10's, unless a key names another method. An atom's number is its place in the cell, and a bonded neighbour is any atom within about 1.3 times the sum of the covalent radii, which at a saddle can be a mere contact. Atoms' moments are Hirshfeld's. A slab's gap and edges are those of the whole thin slab at its k-points, surface states and underside included, so they aren't the material's own. Those points omit Γ, so they can overstate even the slab's gap, and serve only to compare states. The dipole is the whole cell's, and is positive where its positive end is on top.", "each": [{"state": "C in the top atomic layer", "formula": "Al₈₀CH₁₆N₇₉", "forms_relaxed_by_dft": 1, "bonded_neighbours_Å": {"C6": "Al2 1.88, Al27 1.93, Al26 1.93"}, "bader_charges_e": {"C6": -2.3}, "moments_muB": {"cell": 1.0, "C6": 0.66}, "gap_eV": {"r²SCAN+rVV10": 1.72, "HSE06-D3(BJ)": 2.57}, "band_edges_from_the_vacuum_eV": {"r²SCAN+rVV10": {"highest_filled": -5.32, "lowest_empty": -3.6}, "HSE06-D3(BJ)": {"highest_filled": -5.8, "lowest_empty": -3.23}}, "dipole_e_Å": 0.97, "positions_Å": "Al2 4.66 2.48 18.98; C6 4.66 4.34 19.22; Al26 3.04 4.95 18.36; Al27 6.27 4.95 18.36"}, {"state": "C in the second atomic layer", "formula": "Al₈₀CH₁₆N₇₉", "forms_relaxed_by_dft": 1, "bonded_neighbours_Å": {"C22": "Al2 1.88, Al1 1.88, Al34 2.00, Al18 2.02"}, "bader_charges_e": {"C22": -2.64}, "moments_muB": {"cell": 1.0, "C22": 0.39, "N6": 0.11, "N5": 0.11}, "gap_eV": {"r²SCAN+rVV10": 0.75, "HSE06-D3(BJ)": 1.4}, "band_edges_from_the_vacuum_eV": {"r²SCAN+rVV10": {"highest_filled": -5.73, "lowest_empty": -4.98}, "HSE06-D3(BJ)": {"highest_filled": -6.16, "lowest_empty": -4.76}}, "dipole_e_Å": 1.03, "positions_Å": "Al1 1.47 2.60 19.01; Al2 4.73 2.60 19.01; Al18 3.11 -0.10 18.35; C22 3.10 1.92 18.37; Al34 3.10 2.47 16.44"}, {"state": "C in the third atomic layer", "formula": "Al₈₀CH₁₆N₇₉", "forms_relaxed_by_dft": 1, "bonded_neighbours_Å": {"C38": "Al58 1.92, Al34 1.94, Al57 1.95, Al26 2.06"}, "bader_charges_e": {"C38": -2.57}, "moments_muB": {"cell": 1.0, "C38": 0.44, "N6": 0.18}, "gap_eV": {"r²SCAN+rVV10": 1.0, "HSE06-D3(BJ)": 1.73}, "band_edges_from_the_vacuum_eV": {"r²SCAN+rVV10": {"highest_filled": -5.42, "lowest_empty": -4.42}, "HSE06-D3(BJ)": {"highest_filled": -5.85, "lowest_empty": -4.12}}, "dipole_e_Å": 1.03, "positions_Å": "Al26 3.04 5.00 18.43; Al34 3.10 2.41 16.40; C38 3.13 4.35 16.47; Al57 1.49 4.97 15.62; Al58 4.71 4.97 15.57"}, {"state": "C in the fourth atomic layer", "formula": "Al₈₀CH₁₆N₇₉", "forms_relaxed_by_dft": 1, "bonded_neighbours_Å": {"C54": "Al34 1.92, Al35 1.92, Al66 1.95, Al50 2.05"}, "bader_charges_e": {"C54": -2.54}, "moments_muB": {"cell": 1.0, "C54": 0.46}, "gap_eV": {"r²SCAN+rVV10": 0.95, "HSE06-D3(BJ)": 1.72}, "band_edges_from_the_vacuum_eV": {"r²SCAN+rVV10": {"highest_filled": -5.83, "lowest_empty": -4.88}, "HSE06-D3(BJ)": {"highest_filled": -6.31, "lowest_empty": -4.59}}, "dipole_e_Å": 0.98, "positions_Å": "Al34 3.03 2.49 16.48; Al35 6.28 2.47 16.48; Al50 4.66 -0.08 15.59; C54 4.65 1.96 15.59; Al66 4.65 2.46 13.71"}, {"state": "C in the sixth atomic layer", "formula": "Al₈₀CH₁₆N₇₉", "forms_relaxed_by_dft": 1, "bonded_neighbours_Å": {"C86": "Al98 1.93, Al65 1.94, Al66 1.94, Al82 2.04"}, "bader_charges_e": {"C86": -2.53}, "moments_muB": {"cell": 1.0, "C86": 0.47}, "gap_eV": {"r²SCAN+rVV10": 0.97, "HSE06-D3(BJ)": 1.75}, "band_edges_from_the_vacuum_eV": {"r²SCAN+rVV10": {"highest_filled": -5.84, "lowest_empty": -4.87}, "HSE06-D3(BJ)": {"highest_filled": -6.31, "lowest_empty": -4.56}}, "dipole_e_Å": 0.99, "positions_Å": "Al65 1.48 2.44 13.81; Al66 4.73 2.44 13.81; Al82 3.10 -0.08 12.92; C86 3.10 1.95 12.87; Al98 3.10 2.49 11.02"}]}, "run_times": ["r²SCAN+rVV10 relaxation in our DFT code, with the learned potential PET-MAD choosing the steps, 5 runs (176 atoms): 392 to 602 s each on 16 vCPUs (AMD EPYC).", "r²SCAN+rVV10 single point in our DFT code, with a search for lower electronic states, 5 runs (176 atoms): 190 to 297 s each on 16 vCPUs (AMD EPYC, Intel Xeon).", "rev-vdW-DF2 single point in our DFT code, with a search for lower electronic states, 5 runs (176 atoms): 153 to 208 s each on 16 vCPUs (AMD EPYC).", "RPBE single point in our DFT code, with a search for lower electronic states, 5 runs (176 atoms): 114 to 133 s each on 16 vCPUs (AMD EPYC, Intel Xeon).", "HSE06-D3(BJ) single point in our DFT code, with a search for lower electronic states, 5 runs (176 atoms): 22 to 29 s each on one H200.", "ωB97M-V single point in our DFT code, with a search for lower electronic states (176 atoms): 66 s on one H200."]}